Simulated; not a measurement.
{"formula": "Sn2AsTe", "space_group": "R-3m", "property": "relaxed structure and formation energy", "method": {"name": "r²SCAN+rVV10", "program": "dft"}, "notes": ["A learned potential took the relaxation's first steps, and DFT finished it. No distortion of lower symmetry was looked for, except any that an order of spins or orbitals brings, so the crystal may be unstable against one.", "The values with spin–orbit coupling rest on a further run, with no atom moved. All the others leave it out.", "The hull is built from a list of measured and predicted phases of these elements, in the same method. Most of those were relaxed by a learned potential and then loosely by DFT, which in a few left the potential's cell as it was.", "The states at the Fermi level are averaged over about 0.1 eV.", "The formation energy is relative to grey Sn, grey As and trigonal Te.", "Our list of phases has no other structure of this formula, so none was compared."], "structure": {"cell": {"a": 4.208, "c": 21.203}, "sites": [["Sn", "6c", 0, 0, 0.2596], ["As", "3a", 0, 0, 0], ["Te", "3b", 0, 0, 0.5]], "relaxed_in": "r²SCAN+rVV10", "before_relaxation": {"source": "a calculated one from the Alexandria database", "space_group": "R-3m", "cell": {"a": 4.294, "c": 21.105}, "sites": [["Sn", "6c", 0, 0, 0.2595], ["As", "3a", 0, 0, 0], ["Te", "3b", 0, 0, 0.5]]}}, "values": {"formation_energy_eV_per_atom": -0.153, "energy_above_hull_meV_per_atom": 36, "cohesive_energy_eV_per_atom": 3.28, "band_gap_eV": 0.0, "states_at_fermi_level_per_eV_per_atom": 0.54, "unenhanced_sommerfeld_coefficient_mJ_per_K2_per_mol_of_atoms": 1.28, "density_g_per_cm3": 6.74, "volume_Å3_per_atom": 27.1, "magnetic_order": "none", "formation_energy_with_spin_orbit_eV_per_atom": -0.145, "band_gap_with_spin_orbit_eV": 0.0, "states_at_fermi_level_with_spin_orbit_per_eV_per_atom": 0.54, "dimensions_of_bonding": 3, "is_polar": false, "nearest_neighbours_Å": {"Sn–As": 2.89, "Sn–Te": 3.13}, "neighbours": {"Sn": "3 As at 2.89 Å and 3 Te at 3.13 Å [SnAs₃Te₃ octahedron, angles 85 to 93°]", "As": "6 Sn at 2.89 Å", "Te": "6 Sn at 3.13 Å"}, "shortest_distances_of_other_pairs_Å": {"Sn–Sn": 3.96}, "lowest_mixture_of_other_formulas": [{"formula": "SnTe", "space_group": "Fm-3m", "share_of_atoms": 0.5, "formation_energy_eV_per_atom": -0.283, "structure_is_from": "the Materials Project"}, {"formula": "SnAs", "space_group": "I4mm", "share_of_atoms": 0.5, "formation_energy_eV_per_atom": -0.094, "structure_is_by_analogy": true}], "energy_above_that_mixture_meV_per_atom": 36}, "notes_on_the_results": {"notes": ["Through its 3 As and 3 Te, Sn shares edges with 12 Sn, and corners with 6 Sn (Sn–As/Te–Sn 180°).", "No lower state came from starting with parallel or opposed spins."], "on_the_method": {"known_error": "On compounds with a large volume per atom in our tests, it missed measured formation enthalpies by 0.06 eV per atom and volumes by 1.7% on average. Its competing phases and elements may have used any of our builds. Put on one zero, their energies agreed within 0.13 meV per atom in nine of ten, but about one magnetic run in fifty ended in another state."}}, "run_times": {"relaxation_and_ground_state": ["The learned potential PET-MAD, first guess at the structure, which DFT may not use (4 atoms): 12 s on 4 vCPUs (AMD EPYC).", "r²SCAN+rVV10 single point, 6 runs: from 7 s (4 atoms, 338 k-points, spin-polarised, light settings) to 11 s (8 atoms, 169 k-points, spin-polarised, light settings) on 4 vCPUs (AMD EPYC), summing to 49 s.", "r²SCAN+rVV10 single point, 2 runs (8 atoms, 196 k-points, spin-polarised, light settings): 7 to 8 s each on 16 vCPUs (AMD EPYC).", "r²SCAN+rVV10 relaxation (4 atoms, 392 k-points, 6 steps): 11 s on 4 vCPUs (AMD EPYC).", "r²SCAN+rVV10 relaxation (4 atoms, 2,048 k-points, 6 steps): 14 s on 16 vCPUs (AMD EPYC).", "r²SCAN+rVV10 single point with band energies (4 atoms, 500 k-points, bands at 213 k-points): 12 s on 4 vCPUs (AMD EPYC).", "r²SCAN+rVV10 single point with density of states (4 atoms, 1,372 k-points): 19 s on 4 vCPUs (AMD EPYC).", "r²SCAN+rVV10+SOC single point with density of states (4 atoms, 1,372 k-points): 15 s on 16 vCPUs (AMD EPYC).", "Together these used 19 vCPU-minutes."]}}